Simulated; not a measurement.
{"formula": "Cu5Ge2Se7", "space_group": "C2", "property": "relaxed structure and formation energy", "method": {"name": "r²SCAN", "program": "dft", "known_error": "On compounds other than oxides and halides in our tests, it missed measured formation enthalpies by 0.06 eV per atom and volumes by 1.6% on average. Its competing phases and elements may have used any of our builds. Put on one zero, their energies agreed within 0.13 meV per atom in nine of ten, but about one magnetic run in fifty ended in another state."}, "notes": ["A learned potential took the relaxation's first steps, and DFT finished it. No distortion of lower symmetry was looked for, except any that an order of spins or orbitals brings, so the crystal may be unstable against one.", "The hull is built from a list of measured and predicted phases of these elements, in the same method. Most of those were relaxed by a learned potential and then loosely by DFT, which in a few left the potential's cell as it was.", "In our tests the cohesive energies of 22 transition metals missed by 0.4 eV per atom on average, and a compound carries its elements' errors in proportion.", "The states at the Fermi level are averaged over about 0.1 eV.", "A label such as Cu1 counts that element's sites, in the structure's order.", "The formation energy is relative to fcc Cu, diamond Ge and trigonal Se.", "Our list of phases has no other structure of this formula, so none was compared."], "values": {"formation_energy_eV_per_atom": -0.311, "energy_above_hull_meV_per_atom": 0, "cohesive_energy_eV_per_atom": 3.52, "band_gap_eV": 0.0, "states_at_fermi_level_per_eV_per_atom": 0.36, "unenhanced_sommerfeld_coefficient_mJ_per_K2_per_mol_of_atoms": 0.85, "density_g_per_cm3": 5.67, "volume_Å3_per_atom": 21.26, "magnetic_order": "none", "dimensions_of_bonding": 3, "is_polar": true, "nearest_neighbours_Å": {"Cu–Se": 2.38, "Ge–Se": 2.39}, "neighbours": {"Cu1, Cu2 and Cu3": "4 Se at 2.38 to 2.42 Å [CuSe₄ tetrahedron]", "Ge": "4 Se (1 at 2.39, 2 at 2.40 and 1 at 2.49 Å) [GeSe₄ tetrahedron]", "Se1": "2 Cu at 2.42 Å and 2 Ge at 2.49 Å", "Se2, Se3 and Se4": "3 Cu at 2.38 to 2.40 Å and 1 Ge at 2.39 to 2.40 Å"}, "shortest_distances_of_other_pairs_Å": {"Cu–Ge": 3.83, "Cu–Cu": 3.88}, "lowest_mixture_of_other_formulas": [{"formula": "Cu3GeSe4", "space_group": "I-42m", "share_of_atoms": 0.952, "formation_energy_eV_per_atom": -0.312, "structure_is_from": "OQMD"}, {"formula": "GeSe2", "space_group": "P2_1/c", "share_of_atoms": 0.036, "formation_energy_eV_per_atom": -0.317, "structure_is_from": "the Materials Project"}, {"formula": "Ge", "share_of_atoms": 0.012}], "energy_above_that_mixture_meV_per_atom": -2}, "structure": {"cell": {"a": 12.351, "b": 5.574, "c": 8.733, "beta": 98.09}, "sites": [["Cu", "2a", 0, 0, 0], ["Cu", "4c", 0.1435, 0.0139, 0.431], ["Cu", "4c", 0.2122, 0.5065, 0.142], ["Ge", "4c", 0.0731, 0.494, 0.7208], ["Se", "2b", 0, 0.7583, 0.5], ["Se", "4c", 0.0731, 0.2502, 0.213], ["Se", "4c", 0.1447, 0.7571, 0.9284], ["Se", "4c", 0.2181, 0.2572, 0.6442]], "relaxed_in": "r²SCAN", "before_relaxation": {"source": "a guess, made by putting other elements into another crystal's structure, and relaxing or resizing it with learned potentials", "space_group": "C2", "cell": {"a": 12.393, "b": 5.552, "c": 8.777, "beta": 98.1}, "sites": [["Cu", "2a", 0, 0, 0], ["Cu", "4c", 0.1425, 0.0154, 0.4304], ["Cu", "4c", 0.213, 0.5066, 0.1424], ["Ge", "4c", 0.0744, 0.4934, 0.7216], ["Se", "2b", 0, 0.7573, 0.5], ["Se", "4c", 0.072, 0.2526, 0.2131], ["Se", "4c", 0.1448, 0.7565, 0.9283], ["Se", "4c", 0.2181, 0.2577, 0.6436]]}}, "notes_on_the_results": {"notes": ["Through their 4 Se, Cu1 and Cu3 each share corners with 8 Cu (Cu–Se–Cu 109 to 112°) and 4 Ge. Through its 4 Se, Cu2 shares corners with 7 Cu (Cu–Se–Cu 108 to 112°) and 5 Ge. Through its 4 Se, Ge shares corners with 11 Cu and 1 Ge (Ge–Se–Ge 108°).", "The relaxed crystal is itself among the listed phases, one built by analogy with a form of Cu₅Sn₂Se₇.", "No lower state came from starting with parallel spins."]}, "run_times": {"relaxation_and_ground_state": ["The learned potential PET-MAD, first guess at the structure, which DFT may not use (14 atoms): 9 s on 4 vCPUs (Intel Xeon).", "r²SCAN single point, 2 runs (14 atoms): 30 s (30 k-points, spin-polarised) and 31 s (108 k-points, light settings) on 4 vCPUs (AMD EPYC).", "r²SCAN single point, 3 runs (14 atoms): from 20 s (108 k-points, spin-polarised, light settings) to 33 s (320 k-points) on 16 vCPUs (AMD EPYC), summing to 74 s.", "r²SCAN relaxation (14 atoms, 162 k-points, 5 steps): 32 s on 16 vCPUs (AMD EPYC).", "r²SCAN single point with band energies (14 atoms, 180 k-points, bands at 216 k-points): 51 s on 16 vCPUs (AMD EPYC).", "Together these used 47 vCPU-minutes."]}}